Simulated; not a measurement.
{"formula": "Y3InO6", "space_group": "Cmc2_1", "property": "band gap", "method": {"name": "HSE06, without phonons or spin–orbit coupling, but for the values that name the coupling", "program": "dft"}, "notes": ["HSE06's band edges were sought on its k-mesh, at points where the ground state's bands lie at or near their edges, and where its own levels pointed to a narrower gap. So a place that symmetry doesn't fix is usually taken from those bands, and is only rough.", "Coordinates of k are in the reciprocal axes of the conventional cell."], "values": {"band_gap_eV": 4.04, "gap_type": "indirect", "valence_top_at": "near k = (0.08, 0.67, 0)", "conduction_bottom_at": "Γ", "least_direct_gap_eV": 4.14, "least_direct_gap_at": "Γ", "band_gap_with_spin_orbit_eV": 4.04}, "measured": ["Measured on Y1.5In0.5O3 (alloy, Ia-3): band gap 4.7 eV (film, UV-vis transmission)."], "structure": {"cell": {"a": 8.9, "b": 11.124, "c": 5.56}, "sites": [["Y", "4a", 0, 0.1009, 0], ["Y", "8b", 0.1969, 0.3927, 0.0539], ["In", "4a", 0, 0.3209, 0.5692], ["O", "4a", 0, 0.2806, 0.2146], ["O", "4a", 0, 0.4756, 0.7862], ["O", "8b", 0.1608, 0.0187, 0.2756], ["O", "8b", 0.1637, 0.2349, 0.7743]], "relaxed_in": "r²SCAN", "starting_structure": "a calculated one from the Alexandria database"}, "ground_state": {"method": "r²SCAN", "program": "dft", "energy_above_hull_meV_per_atom": 57, "band_gap_eV": 3.05, "magnetic_order": "none"}, "notes_on_the_results": {"notes": ["Spin–orbit coupling doesn't change the gap in r²SCAN on this structure, and so is taken not to change HSE06's.", "The remaining notes are on the crystal's structure and ground state.", "Another structure of this formula, one built by analogy in space group R-3, lies 49 meV per atom below the crystal."], "on_the_method": {"known_error": "In our tests on crystals other than halides to which it gave 4 to 6 eV, HSE06 missed 14 measured band gaps by 0.4 eV on average, nearly always too narrow, and 28 edges of absorption by as much, either way."}}, "run_times": {"this_property": ["HSE06 single point with band energies (20 atoms, 36 k-points, bands at 6 k-points): 57 s on 16 vCPUs (AMD EPYC).", "r²SCAN+SOC single point with band energies (20 atoms, 36 k-points, with a search for the band edges over many further k-points): 77 s on 16 vCPUs (AMD EPYC).", "Together these used 36 vCPU-minutes.", "Of these, the runs added for a study of the band edges with spin–orbit coupling (methods run: r²SCAN+SOC) used 21 vCPU-minutes.", "A calculation may also rest on runs that weren't added for it."]}}